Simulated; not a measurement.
{"formula": "CaAg10Ga2", "space_group": "Fmmm", "property": "Bader charges", "method": {"name": "r²SCAN, with Bader's analysis of the density", "program": "our DFT code", "known_error": "In our tests on over 100 crystals, our DFT code's and VASP's mean charges of an element differed by 0.01 e in the median, and by about 0.3 e at most, in perchlorates, where our DFT code's match a calculation with all the electrons."}, "notes": ["Sites are numbered by element in the order of the structure's list, and are given only where an element's atoms differ by 0.05 e or more.", "A Bader charge is not an oxidation state: in a salt it's usually smaller, and in an alloy it also counts how the atoms share the space.", "Our own script averages the atoms' charges, and gives any maximum of the density on a bond between two like atoms of a non-metal or metalloid to those atoms.", "Electrons between the atoms, as in an electride, count as an atom's unless the density has a maximum there."], "values": {"mean_charges_e": {"Ca": 1.46, "Ag": -0.17, "Ga": 0.13}, "charges_of_unlike_sites_e": {"Ag1": -0.14, "Ag2": -0.24, "Ag3": -0.12}, "mean_basin_volumes_Å3": {"Ca": 14.8, "Ag": 19.3, "Ga": 16.0}}, "structure": {"cell": {"a": 5.345, "b": 13.37, "c": 13.417}, "sites": [["Ca", "4a", 0, 0, 0], ["Ag", "8e", 0.25, 0.25, 0], ["Ag", "16m", 0, 0.1065, 0.3892], ["Ag", "16m", 0, 0.1739, 0.177], ["Ga", "8d", 0.25, 0, 0.25]], "relaxed_in": "r²SCAN", "starting_structure": "a calculated one from the Alexandria database"}, "ground_state": {"method": "r²SCAN", "program": "our DFT code", "energy_above_hull_meV_per_atom": 54, "magnetic_order": "none"}, "run_times": {"this_property": ["Our DFT code, r²SCAN single point with Bader charges (13 atoms, 360 k-points): 18 s on 16 vCPUs (Intel Xeon)."]}}